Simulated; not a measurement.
{"formula": "Ba4GdSbO8", "space_group": "Cmmm", "property": "Mössbauer parameters", "of": {"nucleus": "121Sb"}, "method": {"name": "r²SCAN", "program": "dft", "known_error": "In our tests its isomer shifts missed 16 measured ones by 0.5 mm/s on average, and its quadrupole couplings missed 83 measured ones of various elements, three of them Sb's, by 10% in the median."}, "notes": ["The parameters are for atoms at rest. Velocities are for the γ ray of 37.13 keV. The coupling is eQVzz, for the ground level's tabulated quadrupole moment Q of −543 mb (Stone, IAEA, INDC(NDS)-0833, 2021).", "The hyperfine field rests on the calculated magnetic order, leaves out its orbital and dipolar parts, and isn't given as a value. At Sb in Pd₂MnSb it was 15% too large (Phys. Rev. C 13, OSTI 7362589).", "The isomer shift is against InSb, from the density at the nucleus by a straight line that is fitted to the measured shifts of 16 sites. In our tests that line put InSb itself at +0.47 mm/s, and not at zero. How well it ranks similar crystals hasn't been tested.", "Spin–orbit coupling is left out, which can move the gradients at and beside Gd and Sb. In our tests it moved some heavy elements' by next to nothing, and Bi's in Bi₂Se₃ by over half.", "The gradients are those of the magnetic state, whose order, uneven filling of the orbitals or slight distortion can give a site a gradient or an asymmetry that the structure's symmetry forbids.", "The remaining notes are on the crystal's structure and ground state.", "The gap in r²SCAN is typically 20 to 30% too narrow, by our tests.", "r²SCAN can choose the wrong magnetic order, or give one to a crystal that really has none."], "caution": "The crystal's structure or ground state is in some doubt; see the notes after the results.", "structure": {"cell": {"a": 5.972, "b": 13.518, "c": 6.008}, "sites": [["Ba", "4i", 0, 0.3533, 0], ["Ba", "4j", 0, 0.1486, 0.5], ["Gd", "2a", 0, 0, 0], ["Sb", "2c", 0.5, 0, 0.5], ["O", "4i", 0, 0.1681, 0], ["O", "4j", 0, 0.3493, 0.5], ["O", "8o", 0.2633, 0, 0.2693]], "relaxed_in": "r²SCAN", "starting_structure": "a guess, made by putting other elements into another crystal's structure, and relaxing or resizing it with learned potentials"}, "values": {"sites": {"Sb": {"isomer_shift_mm_per_s": 8.05, "quadrupole_coupling_mm_per_s": -0.61, "Vzz_1e21_V_per_m2": 1.4, "asymmetry": 0.67, "Vzz_axis": "along b (towards a neighbouring O)", "contact_hyperfine_field_T": null}}}, "ground_state": {"method": "r²SCAN", "program": "dft", "energy_above_hull_meV_per_atom": 0, "magnetic_order": "ferromagnetic", "kind_of_order_is_decided_in_this_method": false}, "notes_on_the_results": {"notes": ["At Sb the calculation gives a contact hyperfine field of +2.3 T, counted as positive along the crystal's net spin moment.", "By Löwdin's projections, Sb's valence shell holds 0.95 s and 1.81 p electrons, of which the p orbital along the axis of Vzz holds 0.61 electrons, and the two across it 0.60 each on average. These counts move charge from anions to cations, so they compare only between sites with like neighbours, and to about 0.03 electron. In our tests an imbalance of under 0.2 electron followed the gradient poorly. In a few test crystals an s electron was worth about −19 mm/s of shift, and a p electron +1.", "The remaining notes are on the crystal's structure and ground state.", "The magnetic order is undecided, since the lowest states are too close to rank with confidence.", "The gap depends on the order: in r²SCAN and on the same k-points, another state, with opposed spins and no net moment, has a gap that is 0.05 eV wider."]}, "run_times": {"this_property": ["r²SCAN single point with electric field gradients (14 atoms, 192 k-points, spin-polarised): 30 s on 16 vCPUs (Intel Xeon).", "r²SCAN single point (14 atoms, 192 k-points, spin-polarised): 44 s on 16 vCPUs (Intel Xeon).", "Together these used 20 vCPU-minutes."]}}